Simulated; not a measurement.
{"material": "amorphous SiO₂/largely crystalline HfO₂ with an oxide layer of 75% Ga and 25% Tl", "family": "dipole layers between amorphous silica and largely crystalline hafnia", "design": {"dopant": "Tl", "codopant": "Ga", "share": 75}, "added_cations_1e14_per_cm2": {"Ga": 5.44, "Tl": 1.81}, "method": "Learned potentials made this structure. NEP89 quenched the two films, and PET-MAD relaxed them, and then, with every mass set to 25 u, melted the middle of the stack at 5000 K, held it at 3200 K for 4.5 ps, cooled it to 1400 K in 9 ps and then to 100 K, and relaxed it. r²SCAN at 500 eV (PAW, Γ point, dipole correction) then relaxed it for up to 12 steps, towards 0.12 eV/Å. Atoms tagged 0 stayed where the potentials put them, and those tagged 2 moved as one body. The undoped stacks' and crystalline oxides' values were calculated beforehand in the DFT code, with the same PAW files. A threshold shift is the vacuum step of a blank, which is the same stack with a layer of HfO₂, less this stack's.", "check_against_measurements": "This method missed its check: for six elements, differences between mean shifts were 0.32 V off, where 0.25 was allowed and predicting no change gives 0.44. That supports a large change's direction, and not its size. The other quantities are unchecked. No measured shift was compared for Ga. No measured shift was compared for Tl.", "limits": "There is no silicon channel, gate metal or fixed charge, and the layer was put at the interface by hand. The potentials have no explicit long-range electrostatics. PET-MAD's energies favour large dipoles more than r²SCAN's do, so it probably exaggerates differences between layers. The slab's free faces can set its gap. The melt's height is fixed by an assumed volume for each oxide, which the added thickness mostly repeats.", "note": "This is one small glass. Its step scatters from glass to glass by 0.6 to 1.2 V, depending on the layer, so only the mean of many is a prediction. A state's shares are as the DFT code divides it among the atoms, and another division would give other shares.", "zero_of_the_shifts": "The blank only adds HfO₂ to HfO₂, which should shift nothing, yet its vacuum step lies 0.26 ± 0.05 V from that of the stack with no layer, for an unknown cause. So the zero of these shifts is unsure by about that much, and those from the blank were mostly more negative than the measured ones.", "threshold_shift_of_all_cells_V": {"mean": -0.435, "standard_error": 0.077, "cells": 125, "mean_from_the_stack_with_no_layer": -0.174}, "r2SCAN": {"vacuum_step_hafnia_less_silica_eV": -1.313, "slab_gap_eV": 3.91, "highest_filled_state_shares": {"O": 0.93, "Si": 0.0, "Hf": 0.05, "Ga": 0.02, "Tl": 0.0}, "lowest_empty_state_shares": {"O": 0.39, "Si": 0.0, "Hf": 0.61, "Ga": 0.0, "Tl": 0.0}, "threshold_shift_V": -0.614, "largest_force_left_eV_per_angstrom": 0.113, "dopants": {"Ga": {"effective_coordination_number": 4.1, "oxygen_bond_angstrom": 1.86, "share_of_its_oxygens_on_Si": 0.24, "share_of_its_oxygens_on_Hf": 0.81}, "Tl": {"effective_coordination_number": 5.38, "oxygen_bond_angstrom": 2.879, "share_of_its_oxygens_on_Si": 0.58, "share_of_its_oxygens_on_Hf": 0.58}}, "Si_O_Si_bridges": 44, "oxygens_on_one_Si": 8, "O_O_bonds": 0}, "structure_from_the_learned_potentials": {"cell_angstrom": [10.5, 10.5, 29.0], "elements": "O O O O Si O O Si Si Si O O Si O O O O Si Si O O O O O Si Si O Si O O O O O Si Si Si O Si Si Si Si O O O O O O Si O O O O O O O O O O Si Si Si O O Si O O Si O O O Si O O O O O Hf O O Hf O O O O Hf O O O O O O O Hf O Hf O Hf O O Hf O O Hf Hf Hf Hf O Hf Hf O O Hf O O Hf O O O O O O Hf Hf O Hf O O O O O Hf Hf Hf O O Hf O Hf O O Hf O O O O Ga O Tl Ga O Ga O Ga Ga O O O O O O Tl Ga", "tags": "101101000001100010010001011001010111111110001101100101011110111010010001211112222122122111112211122211121112211212122121211121121212222212211222111111111111111111", "positions_angstrom": [[2.628, 6.896, 10.276], [8.428, 9.501, 7.598], [1.323, 2.522, 9.722], [0.086, 2.023, 14.372], [6.46, 1.243, 6.121], [8.905, 4.833, 12.523], [7.334, 5.438, 5.838], [0.918, 10.482, 6.636], [5.293, 10.36, 8.366], [8.407, 6.592, 6.297], [3.147, 2.494, 6.204], [0.121, 9.513, 18.74], [6.607, 8.067, 10.955], [2.041, 4.934, 6.175], [6.105, 4.55, 8.088], [6.341, 0.931, 7.714], [5.039, 10.459, 9.956], [0.314, 2.493, 8.448], [7.405, 8.448, 8.293], [1.47, 0.009, 10.346], [0.814, 1.424, 7.358], [8.409, 8.034, 5.466], [5.873, 8.886, 7.905], [4.607, 5.194, 10.343], [0.693, 5.272, 7.042], [5.13, 10.335, 11.572], [5.366, 1.347, 12.13], [3.574, 0.929, 6.25], [9.287, 2.164, 8.841], [5.38, 2.839, 9.968], [3.861, 0.274, 7.725], [3.916, 9.617, 12.379], [2.281, 0.068, 5.738], [0.455, 9.584, 9.424], [4.035, 8.322, 13.403], [10.414, 5.426, 12.444], [6.953, 5.626, 14.26], [1.097, 6.668, 9.827], [9.007, 1.264, 10.171], [7.617, 4.349, 13.353], [1.269, 2.784, 13.562], [7.872, 6.982, 7.789], [10.147, 10.115, 5.687], [5.003, 0.852, 5.451], [6.446, 9.419, 11.851], [0.347, 8.087, 9.972], [0.218, 3.897, 7.707], [6.258, 2.419, 11.263], [1.915, 1.915, 12.312], [9.927, 5.966, 6.271], [1.153, 6.205, 8.27], [5.168, 7.705, 10.294], [7.592, 0.254, 5.461], [7.636, 0.595, 15.245], [3.555, 4.084, 8.215], [7.532, 1.563, 10.723], [4.027, 6.93, 12.485], [6.606, 3.654, 12.259], [1.133, 1.485, 10.974], [6.264, 4.364, 6.456], [4.087, 6.634, 10.86], [9.51, 10.288, 9.724], [0.336, 5.691, 10.886], [4.898, 4.13, 9.129], [10.048, 1.636, 11.37], [6.743, 2.852, 6.007], [3.355, 4.049, 6.589], [0.912, 4.265, 12.996], [0.94, 9.397, 7.84], [4.732, 4.597, 5.901], [8.635, 9.6, 5.988], [7.673, 8.448, 9.849], [4.687, 9.224, 21.733], [5.505, 8.379, 14.124], [1.11, 4.255, 19.001], [5.181, 10.355, 16.116], [9.757, 7.584, 17.984], [7.456, 0.478, 23.493], [2.158, 9.222, 21.527], [0.916, 2.224, 23.115], [7.456, 7.48, 23.505], [6.055, 7.44, 16.488], [7.456, 3.973, 23.499], [5.012, 3.978, 23.542], [4.135, 0.422, 17.708], [5.012, 7.472, 23.544], [4.691, 2.226, 21.728], [0.449, 8.197, 16.105], [6.189, 7.168, 19.335], [6.834, 4.876, 17.486], [6.17, 4.022, 19.842], [2.359, 2.936, 14.761], [6.161, 2.225, 23.122], [9.934, 9.224, 21.736], [7.379, 5.479, 19.348], [3.522, 5.972, 17.726], [7.064, 2.365, 19.379], [5.014, 0.477, 23.544], [7.407, 5.733, 21.544], [6.159, 9.224, 23.125], [8.724, 3.765, 19.867], [3.408, 7.542, 19.904], [1.328, 1.956, 16.298], [0.911, 5.725, 23.118], [2.158, 2.462, 19.426], [1.928, 9.022, 19.412], [0.367, 1.878, 18.824], [3.573, 7.474, 22.013], [6.155, 5.725, 23.125], [1.035, 7.181, 18.912], [2.942, 0.404, 19.632], [8.82, 7.476, 22.026], [8.292, 2.128, 17.724], [7.406, 9.226, 21.54], [8.875, 2.053, 15.733], [4.69, 5.727, 21.725], [10.268, 3.978, 23.546], [8.293, 0.405, 19.776], [2.209, 7.478, 23.491], [3.026, 8.874, 17.63], [9.936, 5.728, 21.732], [2.43, 5.691, 19.359], [7.194, 9.078, 19.431], [2.929, 2.238, 17.59], [3.576, 3.976, 22.01], [7.909, 3.343, 14.542], [5.36, 9.448, 18.665], [2.162, 2.227, 21.527], [8.655, 7.671, 19.822], [2.209, 3.972, 23.484], [4.719, 7.539, 18.026], [3.578, 0.475, 22.01], [8.824, 3.977, 22.025], [10.269, 0.476, 23.544], [9.938, 2.228, 21.732], [0.914, 9.222, 23.117], [5.494, 1.567, 18.53], [8.826, 0.476, 22.022], [2.209, 0.473, 23.481], [3.403, 3.987, 19.964], [6.882, 9.4, 15.831], [2.16, 5.731, 21.531], [10.267, 7.473, 23.549], [7.411, 2.23, 21.538], [8.162, 8.426, 14.374], [9.91, 3.884, 18.368], [2.872, 8.254, 14.496], [5.175, 2.197, 14.903], [2.062, 9.056, 15.934], [2.459, 0.298, 16.057], [6.919, 7.364, 13.553], [8.939, 6.668, 16.184], [9.773, 7.559, 14.804], [7.229, 5.972, 16.172], [10.212, 0.677, 16.54], [9.268, 5.684, 18.417], [7.12, 6.866, 11.857], [10.356, 3.435, 16.611], [0.036, 6.734, 13.385], [8.077, 9.102, 17.562], [2.404, 5.569, 15.339], [9.621, 0.591, 18.34]]}, "structure_after_r2SCAN": {"cell_angstrom": [10.5, 10.5, 29.0], "elements": "O O O O Si O O Si Si Si O O Si O O O O Si Si O O O O O Si Si O Si O O O O O Si Si Si O Si Si Si Si O O O O O O Si O O O O O O O O O O Si Si Si O O Si O O Si O O O Si O O O O O Hf O O Hf O O O O Hf O O O O O O O Hf O Hf O Hf O O Hf O O Hf Hf Hf Hf O Hf Hf O O Hf O O Hf O O O O O O Hf Hf O Hf O O O O O Hf Hf Hf O O Hf O Hf O O Hf O O O O Ga O Tl Ga O Ga O Ga Ga O O O O O O Tl Ga", "tags": "101101000001100010010001011001010111111110001101100101011110111010010001211112222122122111112211122211121112211212122121211121121212222212211222111111111111111111", "positions_angstrom": [[2.717, 6.908, 10.224], [8.428, 9.501, 7.598], [1.345, 2.475, 9.704], [0.311, 1.618, 14.299], [6.46, 1.243, 6.121], [9.098, 4.565, 12.437], [7.334, 5.438, 5.838], [0.918, 10.482, 6.636], [5.293, 10.36, 8.366], [8.407, 6.592, 6.297], [3.147, 2.494, 6.204], [0.42, 8.933, 18.655], [6.72, 8.001, 10.966], [2.041, 4.934, 6.175], [6.105, 4.55, 8.088], [6.341, 0.931, 7.714], [5.042, 10.381, 9.966], [0.314, 2.493, 8.448], [7.405, 8.448, 8.293], [1.519, -0.081, 10.302], [0.814, 1.424, 7.358], [8.409, 8.034, 5.466], [5.873, 8.886, 7.905], [4.639, 5.148, 10.348], [0.693, 5.272, 7.042], [5.189, 10.217, 11.584], [5.394, 1.248, 12.102], [3.574, 0.929, 6.25], [9.287, 2.164, 8.841], [5.385, 2.803, 9.94], [3.861, 0.274, 7.725], [4.052, 9.443, 12.46], [2.281, 0.068, 5.738], [0.48, 9.505, 9.419], [4.221, 8.093, 13.412], [10.613, 5.153, 12.408], [7.174, 5.259, 14.192], [1.179, 6.613, 9.839], [9.038, 1.203, 10.14], [7.845, 4.008, 13.28], [1.46, 2.476, 13.54], [7.872, 6.982, 7.789], [10.147, 10.115, 5.687], [5.003, 0.852, 5.451], [6.534, 9.349, 11.859], [0.385, 8.01, 9.996], [0.218, 3.897, 7.707], [6.277, 2.294, 11.194], [2.056, 1.706, 12.222], [9.927, 5.966, 6.271], [1.153, 6.205, 8.27], [5.277, 7.648, 10.292], [7.592, 0.254, 5.461], [7.829, 0.181, 15.203], [3.555, 4.084, 8.215], [7.536, 1.425, 10.641], [4.153, 6.759, 12.442], [6.75, 3.473, 12.197], [1.184, 1.39, 10.916], [6.264, 4.364, 6.456], [4.164, 6.603, 10.824], [9.555, 10.239, 9.69], [0.547, 5.525, 10.876], [4.898, 4.13, 9.129], [10.1, 1.562, 11.332], [6.743, 2.852, 6.007], [3.355, 4.049, 6.589], [1.066, 3.971, 13.013], [0.94, 9.397, 7.84], [4.732, 4.597, 5.901], [8.635, 9.6, 5.988], [7.728, 8.453, 9.834], [4.979, 8.586, 21.667], [5.714, 8.07, 14.088], [1.374, 3.648, 18.985], [5.394, 9.939, 16.042], [10.041, 6.994, 17.938], [7.748, -0.161, 23.427], [2.45, 8.584, 21.461], [1.208, 1.586, 23.05], [7.748, 6.842, 23.439], [6.299, 6.974, 16.403], [7.748, 3.335, 23.433], [5.305, 3.34, 23.476], [4.384, -0.136, 17.677], [5.305, 6.834, 23.478], [4.984, 1.588, 21.662], [0.677, 7.692, 16.108], [6.469, 6.579, 19.271], [7.032, 4.399, 17.388], [6.472, 3.403, 19.743], [2.566, 2.548, 14.734], [6.453, 1.586, 23.056], [10.227, 8.585, 21.67], [7.649, 4.878, 19.262], [3.798, 5.371, 17.654], [7.362, 1.738, 19.331], [5.306, -0.162, 23.478], [7.699, 5.095, 21.478], [6.452, 8.586, 23.059], [9.013, 3.162, 19.814], [3.694, 6.919, 19.836], [1.583, 1.463, 16.252], [1.203, 5.086, 23.052], [2.415, 1.849, 19.374], [2.202, 8.404, 19.357], [0.651, 1.272, 18.665], [3.865, 6.836, 21.947], [6.448, 5.087, 23.059], [1.317, 6.567, 18.84], [3.204, -0.213, 19.581], [9.112, 6.838, 21.96], [8.55, 1.567, 17.647], [7.698, 8.588, 21.474], [9.122, 1.605, 15.624], [4.982, 5.088, 21.659], [10.56, 3.34, 23.48], [8.604, -0.206, 19.716], [2.501, 6.839, 23.425], [3.299, 8.3, 17.579], [10.228, 5.09, 21.666], [2.721, 5.067, 19.291], [7.469, 8.487, 19.371], [3.213, 1.704, 17.552], [3.868, 3.337, 21.944], [8.18, 2.943, 14.411], [5.65, 8.847, 18.554], [2.455, 1.589, 21.461], [8.93, 7.077, 19.744], [2.502, 3.333, 23.418], [4.996, 6.938, 17.966], [3.87, -0.164, 21.944], [9.116, 3.338, 21.959], [10.561, -0.162, 23.479], [10.231, 1.59, 21.666], [1.207, 8.584, 23.051], [5.773, 0.935, 18.549], [9.118, -0.162, 21.956], [2.501, -0.166, 23.415], [3.676, 3.361, 19.901], [7.098, 8.982, 15.819], [2.452, 5.093, 21.465], [10.559, 6.834, 23.483], [7.704, 1.592, 21.472], [8.357, 8.026, 14.383], [10.181, 3.297, 18.324], [3.073, 7.881, 14.49], [5.449, 1.849, 14.987], [2.265, 8.572, 15.952], [2.679, -0.202, 16.073], [7.093, 7.004, 13.522], [9.188, 6.166, 16.124], [9.961, 7.178, 14.795], [7.472, 5.514, 16.104], [10.445, 0.17, 16.381], [9.527, 5.086, 18.338], [7.288, 6.762, 11.78], [10.6, 2.936, 16.555], [0.244, 6.444, 13.356], [8.368, 8.616, 17.512], [2.506, 5.167, 15.351], [9.877, -0.021, 18.194]]}, "run_times": ["melt and quench of 2 cells with the learned potential PET-MAD, 64 runs (162 atoms): 3,101 to 7,456 s each on 4 vCPUs (AMD EPYC, Intel Xeon).", "r²SCAN relaxation, 126 runs (162 atoms): 112 to 1,014 s each on 16 vCPUs (AMD EPYC, Intel Xeon).", "HSE06 single point, 4 runs (162 atoms): 435 to 557 s each on 16 vCPUs (AMD EPYC)."]}